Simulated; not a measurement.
{"formula": "C11H15ClN2O2", "space_group": "P2_1/m", "property": "effective masses", "method": {"name": "r²SCAN+rVV10 without spin–orbit coupling or phonons, as the bare bands' conductivity masses, averaged over each edge's carriers at 300 K", "program": "The DFT code and BoltzTraP2 26.3.1"}, "notes": ["A carrier's mass is the harmonic mean over directions.", "The distance to the next band is the least at one k-point, among the states within 0.1 eV of the edge.", "A density-of-states mass gives the effective density of states at 300 K, and can lie under the conductivity mass where a band isn't parabolic.", "Values are capped at 50 mₑ. A heavier mass is only rough, and the interpolation's noise can make it far too light.", "Coordinates of k are in the reciprocal axes of the conventional cell."], "caution": "The crystal's structure or ground state is in some doubt; see the notes after the results.", "structure": {"cell": {"a": 9.146, "b": 6.487, "c": 9.386, "beta": 102.15}, "sites": [["C", "2e", 0.0553, 0.25, 0.4802], ["C", "2e", 0.0744, 0.25, 0.6359], ["C", "2e", 0.2521, 0.25, 0.885], ["C", "2e", 0.423, 0.25, 0.9203], ["C", "2e", 0.6633, 0.25, 0.6645], ["C", "2e", 0.7877, 0.25, 0.4482], ["C", "2e", 0.7992, 0.25, 0.6005], ["C", "2e", 0.9127, 0.25, 0.3898], ["C", "2e", 0.9404, 0.25, 0.6889], ["C", "4f", 0.1984, 0.0538, 0.9494], ["H", "2e", 0.2952, 0.25, 0.6701], ["H", "2e", 0.4642, 0.25, 0.0381], ["H", "2e", 0.6943, 0.25, 0.7831], ["H", "2e", 0.9049, 0.25, 0.2735], ["H", "2e", 0.9473, 0.25, 0.805], ["H", "4f", 0.0783, 0.0287, 0.9153], ["H", "4f", 0.226, 0.0639, 0.0682], ["H", "4f", 0.2555, 0.5795, 0.9155], ["H", "4f", 0.4059, 0.6146, 0.3719], ["H", "4f", 0.466, 0.1131, 0.8753], ["O", "2e", 0.1529, 0.25, 0.2737], ["O", "2e", 0.308, 0.25, 0.4826], ["N", "2e", 0.1776, 0.25, 0.4084], ["N", "2e", 0.2105, 0.25, 0.7245], ["Cl", "2e", 0.6117, 0.25, 0.3339]], "relaxed_in": "r²SCAN+rVV10", "starting_structure": "a measured one from the Crystallography Open Database"}, "values": {"electron_mass_mₑ": 7.1, "electron_masses_by_direction_mₑ": {"at 3° from a": 4.1, "along b": 7.2, "at 3° from the normal to the ab plane": 25}, "electron_density_of_states_mass_mₑ": 6.3, "effective_density_of_conduction_states_at_300_K_per_cm3": 4e+20, "conduction_bottom_at": "zone-boundary point k = (0, 0, 0.5)", "distance_to_the_next_conduction_band_eV": 0.08, "hole_mass_mₑ": 10, "hole_masses_by_direction_mₑ": {"along b": 3.7, "at 10° from c": "over 50", "at 10° from the normal to the bc plane": "over 50"}, "hole_density_of_states_mass_mₑ": 8.3, "effective_density_of_valence_states_at_300_K_per_cm3": 6e+20, "valence_top_at": "zone-boundary point k = (0.5, 0, −0.5)", "distance_to_the_next_valence_band_eV": 0.06}, "ground_state": {"method": "r²SCAN+rVV10", "program": "dft", "energy_above_hull_meV_per_atom": 282, "magnetic_order": "none"}, "notes_on_the_results": {"notes": ["Holes, whose edge lies at the zone-boundary point k = (0.5, 0, −0.5): 3.68 mₑ along b, 65 at 10° from c and 160 at 10° from the normal to the bc plane, with a harmonic mean of 10.2. Their density-of-states mass, with all bands and valleys, is 8.34 mₑ. At the edge's own wavevector, the next band lies 0.14 eV lower. Among the states within 0.1 eV of the edge, that vertical distance falls to about 0.06 eV.", "The remaining notes are on the crystal's structure and ground state.", "Its volume ends 8% smaller than in the measured structure from which it began. The calculation leaves out thermal and zero-point expansion.", "In our tests on crystals of molecules, so narrow a gap in r²SCAN+rVV10 was typically 25 to 40% narrower than HSE06's, which may itself be too narrow."], "on_the_method": {"known_error": "We have no test on crystals of molecules or on bands as narrow as its electrons' and holes', whose masses depend strongly on the functional, and whose real carriers often hop as small polarons."}}, "run_times": {"this_property": ["r²SCAN+rVV10 single point with band energies, 5 runs (62 atoms, 18 k-points): from 13 s (bands at 39 k-points) to 48 s (bands at 320 k-points) on 16 vCPUs, summing to 2.9 min.", "BoltzTraP2, band interpolation and Boltzmann transport (62 atoms, 4 bands, 371 irreducible k-points): 3 s on 4 vCPUs (Intel Xeon).", "Together these used 47 vCPU-minutes."]}}